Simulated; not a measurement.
{"material": "amorphous LaNbO₄ on Si", "family": "amorphous insulators on silicon, germanium and other cubic channels", "design": {"channel": "Si", "host": "Nb", "guest": "La", "share": 0.5, "nitrogen": 0}, "what": "one cell of amorphous LaNbO₄", "formula": "La16Nb16O64", "method": "Quenched from the melt with the learned potential PET-MAD, which also gave the vibrations, and relaxed with its cell in r²SCAN (our DFT code). The gap with vibrations is from one snapshot, so its difference from the gap at rest is noisy. A gap is at Γ. It passes over one filled level for every 20 anions, and up to as many empty ones that are spread over fewer than ten atoms. The number of empty levels that are passed over is 2 in r²SCAN, 1 in HSE06, and in dielectric-dependent PBE0 1 at rest and 1 in the snapshot. So those four gaps may not all end on the same level. With 1 empty level passed over in each, and the same filled ones, the gaps would be 3.62, 4.66, 5.37 and 4.93 eV. Our DFT code is version 0.2.0, and VASP is version 6.6.1, in our patched build r10. PET-MAD gives forces in two ways, as the gradient of its energy and by a quicker direct prediction, which needn't agree with it. This cell was quenched with the gradient, and the glasses in the method's own check against measurements with the direct forces. The optical permittivity is from r²SCAN in VASP.", "check_against_measurements": {"summary": "This method failed its check, against internal photoemission from one group on 12 channels and photoemission from seven groups on silicon. Between channels, a change in the insulator's conduction edge over the channel's valence edge was 0.68 eV off (root mean square), where 0.5 was allowed and predicting no change gives 0.70. A change of insulator was 0.69 eV off for electrons, against 0.64, and 0.87 for holes, against 0.92. Without silica, both were about twice as far off as predicting no change. Against internal photoemission, the conduction edges of insulators other than silica lay 0.5 eV too low on silicon, on average, and 0.5 eV too high on germanium. Barriers for holes were 0.7 eV too high on average, and Al₂O₃'s and HfO₂'s on silicon 0.9 to 2.3 eV too high. Nine of the alloy channels weren't compared, SiGe among them. The channel's gap, which the barrier for electrons subtracts, is unchecked, as are the density, the permittivity and the bonds.", "properties": {}}, "caveats": ["By our own rule, a cell is partly crystallised if its cations' strongest Bragg peak is over half a perfect crystal's. Glassy ones have 0.15 to 0.4 of it, and some lie between.", "The hybrid's gaps of these glasses can miss those of real films by about 2 eV either way. Silica's is 9.9 eV against a measured 8.9 (Afanas'ev and Stesmans, 2000)."], "quench_ps": 13.8, "partly_crystallised": false, "density_g_cm3": 5.25, "optical_permittivity_zz": 4.119, "gap_ev": {"r2scan": 3.713, "hse06": 4.665, "dielectric_dependent_pbe0": 5.367, "dielectric_dependent_pbe0_with_vibrations": 4.926}, "cations": {"La": {"anions_around": 7.312, "median_bond_angstrom": 2.509}, "Nb": {"anions_around": 5.438, "median_bond_angstrom": 1.939}}, "largest_force_left_ev_angstrom": 0.029, "structure_from_learned_potential": {"lattice_angstrom": [[11.442, 0.0, 0.0], [0.0, 11.442, 0.0], [0.0, 0.0, 11.442]], "sites_fractional": [["Nb", 0.1452, 0.7755, 0.966], ["La", 0.8756, 0.3291, 0.5202], ["O", 0.4437, 0.2847, 0.9885], ["La", 0.4155, 0.5938, 0.1725], ["O", 0.5355, 0.5099, 0.7809], ["O", 0.1285, 0.9378, 0.4813], ["O", 0.9857, 0.7386, 0.4028], ["La", 0.5605, 0.4489, 0.5903], ["O", 0.282, 0.963, 0.3067], ["Nb", 0.7767, 0.415, 0.8409], ["O", 0.5216, 0.4472, 0.2729], ["O", 0.7139, 0.9369, 0.7404], ["La", 0.6158, 0.2261, 0.097], ["O", 0.9763, 0.0229, 0.6587], ["O", 0.7592, 0.8551, 0.178], ["O", 0.9289, 0.7532, 0.8742], ["O", 0.6862, 0.8752, 0.4309], ["O", 0.1534, 0.8489, 0.8161], ["O", 0.9021, 0.3189, 0.9041], ["O", 0.4353, 0.9956, 0.8274], ["La", 0.9203, 0.3323, 0.1308], ["O", 0.2242, 0.689, 0.1107], ["Nb", 0.6414, 0.1174, 0.4629], ["O", 0.4612, 0.3001, 0.7232], ["Nb", 0.274, 0.9768, 0.8472], ["O", 0.5157, 0.8994, 0.2349], ["Nb", 0.271, 0.9814, 0.538], ["O", 0.2696, 0.3723, 0.8518], ["O", 0.2556, 0.45, 0.1493], ["O", 0.128, 0.4591, 0.7019], ["La", 0.551, 0.8296, 0.6366], ["Nb", 0.0605, 0.4005, 0.8397], ["Nb", 0.5725, 0.6409, 0.895], ["Nb", 0.6441, 0.8179, 0.2862], ["O", 0.3155, 0.6717, 0.3488], ["O", 0.4895, 0.6476, 0.5523], ["O", 0.421, 0.0707, 0.1043], ["Nb", 0.4302, 0.3891, 0.8651], ["O", 0.0383, 0.8253, 0.0788], ["O", 0.307, 0.1274, 0.4775], ["O", 0.0623, 0.1818, 0.1551], ["La", 0.1417, 0.8028, 0.2898], ["La", 0.9129, 0.0166, 0.1141], ["Nb", 0.7949, 0.801, 0.7821], ["O", 0.5564, 0.694, 0.0576], ["O", 0.7027, 0.7879, 0.932], ["O", 0.5684, 0.0362, 0.5811], ["La", 0.5291, 0.9044, 0.0026], ["O", 0.7539, 0.4214, 0.6823], ["O", 0.072, 0.2559, 0.5057], ["O", 0.9648, 0.5395, 0.0965], ["O", 0.8026, 0.1085, 0.4488], ["O", 0.3398, 0.4626, 0.5279], ["Nb", 0.9519, 0.5743, 0.362], ["Nb", 0.1319, 0.5442, 0.102], ["O", 0.0001, 0.9732, 0.2936], ["O", 0.213, 0.684, 0.5875], ["O", 0.4841, 0.7596, 0.8325], ["O", 0.7288, 0.548, 0.9295], ["O", 0.0702, 0.2464, 0.7678], ["O", 0.3027, 0.1968, 0.2549], ["La", 0.2332, 0.2941, 0.6213], ["Nb", 0.9441, 0.126, 0.7722], ["Nb", 0.399, 0.0662, 0.2611], ["Nb", 0.6736, 0.5008, 0.2899], ["O", 0.8079, 0.1916, 0.7135], ["O", 0.6585, 0.3144, 0.8954], ["O", 0.6326, 0.0725, 0.9687], ["O", 0.0945, 0.5868, 0.2708], ["O", 0.1302, 0.6139, 0.9304], ["O", 0.6353, 0.2594, 0.5293], ["O", 0.5523, 0.1252, 0.3183], ["O", 0.4484, 0.5291, 0.9675], ["O", 0.2104, 0.0956, 0.9248], ["O", 0.242, 0.039, 0.6891], ["La", 0.0357, 0.6519, 0.6825], ["La", 0.1167, 0.1364, 0.3462], ["La", 0.6133, 0.1349, 0.7778], ["O", 0.5917, 0.6611, 0.2937], ["O", 0.7988, 0.1724, 0.1505], ["O", 0.6832, 0.6889, 0.7342], ["O", 0.7265, 0.4139, 0.1632], ["O", 0.3786, 0.8627, 0.5336], ["O", 0.8847, 0.7822, 0.6391], ["O", 0.9522, 0.5327, 0.5203], ["La", 0.8345, 0.6879, 0.055], ["La", 0.9088, 0.9197, 0.4863], ["O", 0.2902, 0.867, 0.9841], ["La", 0.2472, 0.2477, 0.0601], ["O", 0.1005, 0.3921, 0.0047], ["Nb", 0.3343, 0.6254, 0.5029], ["O", 0.933, 0.4062, 0.3281], ["O", 0.7142, 0.454, 0.4369], ["O", 0.9392, 0.5083, 0.8103], ["O", 0.9247, 0.0443, 0.9075], ["O", 0.8123, 0.621, 0.2783]]}, "structure_after_r2scan": {"lattice_angstrom": [[11.472, -0.044, 0.25], [-0.044, 11.223, -0.298], [0.25, -0.298, 11.64]], "sites_fractional": [["Nb", 0.1673, 0.7693, 0.9708], ["La", 0.8713, 0.327, 0.5201], ["O", 0.4333, 0.27, 0.9687], ["La", 0.4211, 0.5909, 0.1766], ["O", 0.512, 0.518, 0.7788], ["O", 0.1254, 0.9435, 0.4794], ["O", 0.9983, 0.7355, 0.4119], ["La", 0.5601, 0.4491, 0.594], ["O", 0.2941, 0.9609, 0.3161], ["Nb", 0.7819, 0.402, 0.8323], ["O", 0.5266, 0.4373, 0.2575], ["O", 0.7002, 0.9392, 0.7418], ["La", 0.6114, 0.2386, 0.0861], ["O", 0.9625, 0.031, 0.6675], ["O", 0.7713, 0.8402, 0.1589], ["O", 0.9166, 0.7577, 0.851], ["O", 0.699, 0.9024, 0.4031], ["O", 0.1664, 0.8304, 0.8197], ["O", 0.9096, 0.3207, 0.9078], ["O", 0.433, 0.9891, 0.8126], ["La", 0.9211, 0.3254, 0.1298], ["O", 0.2344, 0.6882, 0.109], ["Nb", 0.6496, 0.1069, 0.4657], ["O", 0.4539, 0.2975, 0.7182], ["Nb", 0.2712, 0.9748, 0.8374], ["O", 0.5281, 0.9101, 0.2287], ["Nb", 0.2724, 0.979, 0.5279], ["O", 0.2642, 0.3919, 0.8521], ["O", 0.262, 0.4467, 0.1457], ["O", 0.1243, 0.4645, 0.7061], ["La", 0.5262, 0.8281, 0.6571], ["Nb", 0.0675, 0.4112, 0.8496], ["Nb", 0.5676, 0.6408, 0.8998], ["Nb", 0.6519, 0.8231, 0.2696], ["O", 0.3151, 0.6656, 0.3524], ["O", 0.4899, 0.6457, 0.5513], ["O", 0.4311, 0.0907, 0.124], ["Nb", 0.4232, 0.3887, 0.8622], ["O", 0.0425, 0.8211, 0.062], ["O", 0.3187, 0.1288, 0.4791], ["O", 0.0601, 0.1729, 0.1611], ["La", 0.1462, 0.801, 0.2928], ["La", 0.915, 0.0098, 0.1176], ["Nb", 0.7795, 0.801, 0.7711], ["O", 0.539, 0.7103, 0.058], ["O", 0.6949, 0.781, 0.9261], ["O", 0.5727, 0.0243, 0.5788], ["La", 0.5178, 0.914, 0.0031], ["O", 0.7587, 0.4342, 0.6818], ["O", 0.0699, 0.2566, 0.5132], ["O", 0.9689, 0.5409, 0.1062], ["O", 0.8147, 0.114, 0.45], ["O", 0.3419, 0.4593, 0.5246], ["Nb", 0.955, 0.5692, 0.3647], ["Nb", 0.1366, 0.5385, 0.1045], ["O", 0.0026, 0.9623, 0.292], ["O", 0.2138, 0.6816, 0.5942], ["O", 0.4702, 0.7549, 0.8447], ["O", 0.7214, 0.5443, 0.9162], ["O", 0.0799, 0.2508, 0.7743], ["O", 0.2917, 0.2036, 0.269], ["La", 0.233, 0.2999, 0.6204], ["Nb", 0.9446, 0.1398, 0.786], ["Nb", 0.4004, 0.0822, 0.2801], ["Nb", 0.6737, 0.5006, 0.2885], ["O", 0.81, 0.2177, 0.7354], ["O", 0.6492, 0.3214, 0.8895], ["O", 0.6219, 0.0802, 0.9577], ["O", 0.1016, 0.5821, 0.2698], ["O", 0.1325, 0.6012, 0.9358], ["O", 0.6448, 0.2479, 0.5501], ["O", 0.5495, 0.1349, 0.34], ["O", 0.4697, 0.5134, 0.9813], ["O", 0.2094, 0.0994, 0.9169], ["O", 0.2401, 0.0277, 0.6837], ["La", 0.0283, 0.6535, 0.6818], ["La", 0.1079, 0.1381, 0.35], ["La", 0.6037, 0.1389, 0.7723], ["O", 0.5961, 0.6627, 0.287], ["O", 0.79, 0.1676, 0.1428], ["O", 0.6669, 0.6877, 0.726], ["O", 0.7364, 0.4236, 0.1549], ["O", 0.3739, 0.8533, 0.5266], ["O", 0.8723, 0.7783, 0.6299], ["O", 0.9498, 0.5317, 0.5201], ["La", 0.8501, 0.676, 0.0196], ["La", 0.9079, 0.9178, 0.4885], ["O", 0.2929, 0.8841, 0.9871], ["La", 0.2509, 0.2393, 0.0714], ["O", 0.1029, 0.3815, 0.0128], ["Nb", 0.3354, 0.6247, 0.5029], ["O", 0.9401, 0.3966, 0.3278], ["O", 0.7024, 0.4394, 0.428], ["O", 0.9396, 0.5148, 0.8287], ["O", 0.9285, 0.0572, 0.9155], ["O", 0.8155, 0.6182, 0.3026]]}, "run_times": ["r²SCAN and HSE06 on the channel's crystal in our DFT code (8 atoms): 26 s on 16 vCPUs (Intel Xeon).", "melt and quench of the insulator on the channel with PET-MAD, 10 runs (212 atoms): 579 to 1,297 s each on 16 vCPUs (AMD EPYC, Intel Xeon).", "r²SCAN relaxation of the stack in our DFT code, 10 runs (212 atoms): 162 to 468 s each on 16 vCPUs (AMD EPYC, Intel Xeon).", "melt, quench and vibrations of the glass with PET-MAD, on its energy's gradient, 6 runs (96 atoms): 1,839 to 2,223 s each on 4 vCPUs (Intel Xeon).", "r²SCAN relaxation of the glass in our DFT code, 6 runs (96 atoms): 202 to 1,079 s each on 16 vCPUs (AMD EPYC, Intel Xeon).", "levels of the glass in our DFT code, once with HSE06 and twice with dielectric-dependent PBE0, 6 runs (96 atoms): 278 to 300 s each on 16 vCPUs (AMD EPYC)."]}